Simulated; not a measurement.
{"formula": "AcAmN2", "space_group": "R-3m", "property": "band gap", "method": {"name": "HSE06, without phonons or spin–orbit coupling", "program": "dft", "known_error": "In our tests HSE06 left no gap in two magnets that are measured to have one of about 1 eV or more."}, "notes": ["The calculation keeps the crystal's symmetry, so it could miss a gap that needs orbitals or charges to order, or atoms to pair.", "The remaining notes are on the crystal's structure and ground state.", "Nearly all the compounds of Am from which the hull is built are copies of like elements' compounds, so a missing competing phase is likelier than usual.", "A partly filled 5f shell has several states in r²SCAN, and a calculation can end in one that is up to 0.1 eV per atom above the lowest, with another gap and another ranking of the magnetic orders. In our tests, r²SCAN's volumes for metals with moments on americium ran from 4 to 15% too large. In our tests against measurement, r²SCAN bound trivalent americium too weakly, by about 0.8 eV for each Am atom, and tetravalent by 0.4. So it can make americium divalent where it really isn't.", "The ground state's moments on americium are the spins alone, without the orbital moments that spin–orbit coupling brings. In trivalent americium, the usual kind, the orbital moment cancels the spin, so americium may really have no moment.", "DFT can miss strong correlation in the 5f bands of americium, so the real states at the Fermi level may be quite different.", "r²SCAN can give a metal moments that are too large, or that the real one lacks, and can choose the wrong order."], "caution": "The crystal's structure or ground state is in some doubt; see the notes after the results.", "structure": {"cell": {"a": 3.703, "c": 18.28}, "sites": [["Ac", "3a", 0, 0, 0], ["Am", "3b", 0, 0, 0.5], ["N", "6c", 0, 0, 0.2408]], "relaxed_in": "r²SCAN", "starting_structure": "a guess, made by putting other elements into another crystal's structure, with its cell estimated from like compounds, by learned potentials and a fit to DFT's volumes"}, "values": {"band_gap_eV": 0.0}, "ground_state": {"method": "r²SCAN", "program": "dft", "energy_above_hull_meV_per_atom": 88, "band_gap_eV": 0.0, "band_gap_with_spin_orbit_eV": 0.0, "magnetic_order": "ferromagnetic"}, "notes_on_the_results": {"notes": ["It isn't counted as a half-metal in HSE06: the minority spin has a gap of 1.07 eV, but the Fermi level lies at or beyond its upper edge.", "The remaining notes are on the crystal's structure and ground state.", "Spin–orbit coupling takes the ground state's density of states at the Fermi level from 0.54 to 0.83 per eV per atom. So large a change may come from a sharp peak, and is then unreliable."]}, "run_times": {"this_property": ["HSE06 single point with band energies, 4 runs (4 atoms, 256 k-points, bands at 4 k-points, spin-polarised): 5.8 to 30 min each on 16 vCPUs (Intel Xeon), summing to 54 min.", "PBEsol+U single point, 5 runs (4 atoms, 32 k-points, spin-polarised): 5 to 52 s each on 4 vCPUs (Intel Xeon), summing to 77 s.", "PBEsol+U search for the lowest filling of the orbitals (4 atoms, 32 k-points, spin-polarised, light settings): 20 s on 4 vCPUs (Intel Xeon).", "Together these used 15 vCPU-hours."]}}